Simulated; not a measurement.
{"film": "amorphous MgSiO₃", "guest": "Pd", "method": "Plane-wave PAW DFT in our DFT code, at Γ, in fixed periodic cells with one added atom of the guest. Many starts were proposed by a learned potential, and r²SCAN found every structure here, with a cutoff of 330 eV, coarse grids and a held total spin. Energies are single points at those structures, with a free spin and the program's search for lower electronic states, in r²SCAN, r²SCAN+rVV10 and PBEsol at 570 eV, and in HSE06 and DD-PBE0 at 510 eV. (The cutoffs are smooth, and the program's warnings quote their upper ends, 10% higher.) Another method may prefer another site, spin or path than r²SCAN's. DD-PBE0 is PBE0 with 1/ε∞ of exact exchange, here 0.4. A full shell with a wide gap was tested for a magnetic state only in r²SCAN. There is no spin–orbit coupling, and no thermal or zero-point term. A cell's highest filled and lowest empty Kohn–Sham levels are given where they lie at the guest, shifted for its images, which can put them outside the gap.", "cells": "The film is modelled by 5 periodic cells, with no surface, which were chosen from 8 for a low energy and a wide gap. They were quenched from the melt, with springs to keep hot anions from pairing: 5 by the learned potential NEP89, under 1 GPa, at a median of about 9 K/ps. The learned potential PET-MAD-S 1.6 then annealed each briefly and kept whichever of 210 or more local disturbances lowered it, and r²SCAN+rVV10 relaxed it to zero stress. This record uses 2 of them.", "check_against_measurements": "We found no measured energy of solution or charge level to check these against. Ten ions' bonds in silica, two silicate glasses and As₂Se₃ were a mean of 3.7% from those in X-ray absorption, and mostly too long, which missed our mark of 3%. The measured ions have compensating charges nearby, which these lack, and six are in a glass of another composition.", "known_errors": "Cells scatter by a median 0.14 eV, and in 10 trials another seed's first search moved the stablest energy by a mean of 0.15 eV (each about 6% of a typical one), and at worst by 0.65 eV. In cells four times as large, 9 energies at charge +1 moved by a mean of 0.02 eV (about 1%), 16 at +2 by 0.10 eV (2%), and 10 at higher charges by 0.25 eV (5%), and at worst by 0.53 eV. About a tenth of charged sites have a potential that is centred away from the guest, and can be further off. VASP's r²SCAN, at the same structures, differed from 21 energies of solution by a mean of 0.04 eV (1.5%). A search twice as hard found a site over 0.1 eV lower for 16 of 81 charges, and ended that much higher for 3. Real films have rarer and deeper sites, and other defects, than a few small cells do, and their density may differ.", "film_alone": {"atoms_in_a_cell": {"Mg": 22, "O": 66, "Si": 22}, "density_g_per_cm3": 2.81, "r²SCAN_permittivity_at_Γ_as_a_median_of_three_cells": {"static": 7.14, "optical": 2.53}, "gap_at_Γ_eV": {"r²SCAN": 4.49, "r²SCAN+rVV10": 4.39, "PBEsol": 3.8, "HSE06": 5.57, "DD-PBE0": 7.84}}, "definitions": "An energy of solution is that of moving one atom from its own crystal (fcc Pd, relaxed in each semilocal method on a dense mesh), or from the vacuum, to the lowest site found in a cell. Any electrons go to or from the middle of that method's gap. A real contact sets another Fermi level, and each eV higher adds the charge × 1 eV, so a negative energy needn't mean that the metal dissolves. A charge is the whole cell's, and needn't be the guest's oxidation state. Its images are corrected by Kumagai and Oba's scheme. Charges from −1 to +2 were tried. A learned potential relaxed over 100 starts in a cell, in its voids and its bonds, and at each charge r²SCAN relaxed the lowest few and some others. In cell 1 r²SCAN also started from low sites found there for Mo, Rh and Co. In cell 2 r²SCAN also started from low sites found there for Zn, Mn and Cr. The guest replaces no atom, so a slow reaction with the film could end lower. A charge has values only if r²SCAN leaves no loose electron, hole or spin in the film in at least half of the cells, though the film's own bonds may take up or give a pair of electrons. A level under 0 or over the gap lies in a band. Two of the film's atoms count as bonded up to 0.33 Å over their covalent radii's sum, unless both are Si, Ge, B or P and they share two or more N, O or C neighbours. A bond is listed as broken or made only if their distance also changes by over 0.5 Å, and a metal's contacts with metals, Si or Ge aren't listed.", "stablest_charge_at_mid-gap": {"r²SCAN": "0", "r²SCAN+rVV10": "0", "PBEsol": "0", "HSE06": "+1", "DD-PBE0": "+1"}, "its_mean_energy_of_solution_eV": {"from_its_crystal": {"r²SCAN": 1.75, "r²SCAN+rVV10": 1.7, "PBEsol": 1.93}, "from_the_free_atom": {"r²SCAN": -2.34, "r²SCAN+rVV10": -2.74, "PBEsol": -2.51, "HSE06": -1.68, "DD-PBE0": -1.96}}, "references'_moments_μB": {"an_atom_of_its_crystal": {"r²SCAN": 0.4, "r²SCAN+rVV10": 0.4, "PBEsol": 0.2}}, "mean_charge_levels_over_the_valence_edge_eV": {"r²SCAN": {"+2/+1": 1.43, "+1/0": 2.04, "0/−1": 3.79}, "r²SCAN+rVV10": {"+2/+1": 1.42, "+1/0": 2.02, "0/−1": 3.77}, "PBEsol": {"+2/0": 1.55, "0/−1": 3.48}, "HSE06": {"+2/+1": 2.21, "+1/0": 3.02, "0/−1": 4.7}, "DD-PBE0": {"+2/+1": 3.35, "+1/0": 4.62, "0/−1": 6.16}}, "methods_agree_on": {"the_stablest_charge": false, "the_sign_from_its_crystal": true, "the_sign_from_the_free_atom": true}, "by_charge": {"−1": {"mean_from_its_crystal_eV": {"r²SCAN": 3.29, "r²SCAN+rVV10": 3.27, "PBEsol": 3.51}, "mean_from_the_free_atom_eV": {"r²SCAN": -0.8, "r²SCAN+rVV10": -1.17, "PBEsol": -0.93, "HSE06": 0.47, "DD-PBE0": 0.98}, "r²SCAN_lowest_sites": {"cell 1": {"from_its_crystal_eV": 3.4, "charge_correction_in_that_eV": 0.25, "film's_bonds_changed": {"broken": {"Mg–O": 1}, "made": {"Mg–O": 2}}, "neighbours_Å": "O 2.23, Mg 2.53, Mg 2.74, Mg 3.18", "guest's_Bader_charge_e": -0.74, "cell's_moment_μB": 1.0, "guest's_Hirshfeld_moment_μB": 0.46, "highest_filled_level": {"over_the_film's_valence_edge_eV": 3.27, "share_on_the_guest": 0.44}, "lowest_empty_level": {"over_the_film's_valence_edge_eV": 4.32, "share_on_the_guest": 0.42}, "atoms_within_3.6_Å_of_the_guest_xyz": "O -0.75 0.00 -2.10; Mg -0.52 2.47 0.12; Mg -1.94 -0.18 1.92; O 2.62 1.00 0.57; O -1.02 -1.90 2.17; Mg -2.36 -1.33 -1.49; Mg 1.02 -1.76 2.44; O 1.47 -2.77 -0.85; Si -1.79 1.25 -2.43; O -1.56 2.57 -1.53; O 0.95 3.00 1.35; Mg 0.96 -0.02 -3.29; O 1.67 0.02 3.02; O -3.42 -0.69 0.43; O -0.93 -3.02 -1.58"}, "cell 2": {"from_its_crystal_eV": 3.19, "charge_correction_in_that_eV": 0.25, "film's_bonds_changed": {"broken": {"Mg–O": 2}}, "neighbours_Å": "O 2.39, Mg 2.71, Mg 2.79, Mg 2.79", "guest's_Bader_charge_e": -0.7, "cell's_moment_μB": 1.0, "guest's_Hirshfeld_moment_μB": 0.38, "highest_filled_level": {"over_the_film's_valence_edge_eV": 2.66, "share_on_the_guest": 0.45}, "lowest_empty_level": {"over_the_film's_valence_edge_eV": 3.63, "share_on_the_guest": 0.4}, "atoms_within_3.6_Å_of_the_guest_xyz": "O 1.27 0.35 -1.99; Mg 1.87 -1.87 0.60; Mg -1.28 -1.16 -2.18; Mg -0.82 -1.10 2.43; O -0.87 -2.65 -0.95; O -2.36 1.34 1.31; O 1.10 -1.21 2.78; O -3.07 0.32 -1.13; Si 2.01 -1.03 -2.46; Si -2.96 1.67 -0.21; O 2.72 -1.72 -1.21; Si 1.63 1.89 -2.38; O -1.97 2.68 -0.93; O 0.67 -1.82 -2.98; O 0.37 2.82 -2.14; O -0.86 -3.08 1.63"}}}, "0": {"mean_from_its_crystal_eV": {"r²SCAN": 1.75, "r²SCAN+rVV10": 1.7, "PBEsol": 1.93}, "mean_from_the_free_atom_eV": {"r²SCAN": -2.34, "r²SCAN+rVV10": -2.74, "PBEsol": -2.51, "HSE06": -1.44, "DD-PBE0": -1.26}, "r²SCAN_lowest_sites": {"cell 1": {"from_its_crystal_eV": 1.55, "film's_bonds_changed": {"broken": {"Mg–O": 1}}, "neighbours_Å": "O 2.10, O 2.12, Mg 2.65, Mg 2.65", "guest's_Bader_charge_e": -0.17, "cell's_moment_μB": 0, "highest_filled_level": {"over_the_film's_valence_edge_eV": 1.54, "share_on_the_guest": 0.82}, "atoms_within_3.6_Å_of_the_guest_xyz": "O -1.55 -0.44 -1.34; O 1.84 0.55 0.90; Mg -1.13 2.36 0.39; Mg 0.33 -0.42 -2.59; Si 1.78 2.07 1.55; O 0.28 2.64 1.71; Mg 3.12 -0.38 -0.31; O 2.31 -0.53 -2.16; Si -2.52 0.79 -1.90; O -2.32 2.17 -1.10; O 0.78 -3.28 -0.56; O 1.00 -0.48 3.31"}, "cell 2": {"from_its_crystal_eV": 1.95, "film's_bonds_changed": {"broken": {"Mg–O": 7}, "made": {"Mg–O": 6}}, "neighbours_Å": "O 2.10, O 2.19, Mg 3.13", "guest's_Bader_charge_e": -0.05, "cell's_moment_μB": 0, "highest_filled_level": {"over_the_film's_valence_edge_eV": 2.56, "share_on_the_guest": 0.81}, "atoms_within_3.6_Å_of_the_guest_xyz": "O 0.35 -0.62 1.97; O -0.25 1.07 -1.90; Si -0.07 2.61 -1.26; Mg 0.42 1.19 2.73; Si -0.48 -1.90 2.39; Mg -1.24 -2.87 0.02; O 1.40 2.78 -0.51; O -1.97 -1.91 1.70; O -0.44 -2.78 -1.78; O 2.22 1.69 1.86; O -1.93 -0.79 -2.65; O -1.38 3.05 -0.48; Si -1.50 0.76 -2.95; Si 2.66 2.10 0.38; O 3.38 0.98 -0.55; O -1.28 2.50 2.20; O 0.13 -3.22 1.56"}}}, "+1": {"mean_from_its_crystal_eV": {"r²SCAN": 1.95, "r²SCAN+rVV10": 1.87, "PBEsol": 2.34}, "mean_from_the_free_atom_eV": {"r²SCAN": -2.14, "r²SCAN+rVV10": -2.57, "PBEsol": -2.1, "HSE06": -1.68, "DD-PBE0": -1.96}, "r²SCAN_lowest_sites": {"cell 1": {"from_its_crystal_eV": 1.93, "charge_correction_in_that_eV": 0.22, "film's_bonds_changed": {"broken": {"Mg–O": 1}, "made": {"Mg–O": 1}}, "neighbours_Å": "O 2.15, O 2.16, O 2.28", "guest's_Bader_charge_e": 0.54, "cell's_moment_μB": 1.0, "guest's_Hirshfeld_moment_μB": 0.8, "highest_filled_level": {"over_the_film's_valence_edge_eV": 0.47, "share_on_the_guest": 0.78}, "lowest_empty_level": {"over_the_film's_valence_edge_eV": 2.07, "share_on_the_guest": 0.75}, "atoms_within_3.6_Å_of_the_guest_xyz": "O 1.80 0.92 0.74; O -1.57 -0.19 -1.48; O 0.76 -1.93 0.95; Mg 0.16 -0.20 -2.93; Mg 3.00 0.02 -0.55; O 2.15 -0.22 -2.40; O 0.10 2.92 1.40; Si 1.64 2.42 1.39; Mg 0.13 -1.87 2.73; Si -2.57 1.06 -1.97; O 0.98 -0.16 3.27; Si 1.76 -2.96 0.27; O -2.37 2.43 -1.16"}, "cell 2": {"from_its_crystal_eV": 1.97, "charge_correction_in_that_eV": 0.12, "film's_bonds_changed": {"broken": {"Mg–O": 8}, "made": {"Mg–O": 5}}, "neighbours_Å": "O 2.17, O 2.27, O 2.58", "guest's_Bader_charge_e": 0.64, "cell's_moment_μB": 1.0, "guest's_Hirshfeld_moment_μB": 0.84, "highest_filled_level": {"over_the_film's_valence_edge_eV": 0.75, "share_on_the_guest": 0.9}, "lowest_empty_level": {"over_the_film's_valence_edge_eV": 2.11, "share_on_the_guest": 0.78}, "atoms_within_3.6_Å_of_the_guest_xyz": "O -0.84 0.23 1.99; O 1.07 -0.42 -1.96; O 2.12 -1.47 0.04; O 2.16 1.82 -0.32; O -1.70 -1.97 -1.54; O -1.49 1.97 -1.76; Si 2.49 -0.98 -1.48; O -1.20 -2.39 1.69; Si -1.75 -1.00 2.48; Si 1.41 2.96 0.56; Mg -2.61 -2.10 0.21; O 0.94 2.53 2.03; Mg 0.30 0.37 -3.52; O 0.12 3.56 -0.33"}}}, "+2": {"mean_from_its_crystal_eV": {"r²SCAN": 2.77, "r²SCAN+rVV10": 2.65, "PBEsol": 2.63}, "mean_from_the_free_atom_eV": {"r²SCAN": -1.32, "r²SCAN+rVV10": -1.79, "PBEsol": -1.81, "HSE06": -1.1, "DD-PBE0": -1.4}, "r²SCAN_lowest_sites": {"cell 1": {"from_its_crystal_eV": 3.23, "charge_correction_in_that_eV": 0.69, "film's_bonds_changed": {"broken": {"Mg–O": 3}, "made": {"Mg–O": 5}}, "neighbours_Å": "O 2.03, O 2.06, O 2.08, O 2.17", "guest's_Bader_charge_e": 0.84, "cell's_moment_μB": 0, "highest_filled_level": {"over_the_film's_valence_edge_eV": -0.47, "share_on_the_guest": 0.66}, "lowest_empty_level": {"over_the_film's_valence_edge_eV": 1.81, "share_on_the_guest": 0.55}, "atoms_within_3.6_Å_of_the_guest_xyz": "O -1.68 0.87 -0.74; O -0.78 -1.38 -1.31; O 0.49 1.60 1.23; O 1.95 -0.45 0.84; Mg -1.25 2.32 0.62; Si -2.04 -0.40 -1.75; Si 2.00 1.07 1.49; O 0.68 0.41 -3.14; Mg 0.62 -1.59 -2.84; O 2.51 -1.58 -1.99"}, "cell 2": {"from_its_crystal_eV": 2.31, "charge_correction_in_that_eV": 0.43, "film's_bonds_changed": {"broken": {"Mg–O": 22, "Si–O": 1}, "made": {"Mg–O": 20, "Si–O": 1}}, "neighbours_Å": "O 1.97, O 2.01, O 2.10, O 2.20", "guest's_Bader_charge_e": 0.95, "cell's_moment_μB": 0, "highest_filled_level": {"over_the_film's_valence_edge_eV": -0.3, "share_on_the_guest": 0.64}, "lowest_empty_level": {"over_the_film's_valence_edge_eV": 1.83, "share_on_the_guest": 0.58}, "atoms_within_3.6_Å_of_the_guest_xyz": "O 0.47 1.16 1.52; O -0.51 -1.43 -1.31; O 0.27 1.41 -1.53; O -0.70 -1.76 1.12; Si -0.66 -2.67 -0.28; Mg -1.34 0.02 -2.47; Si 1.93 0.76 2.13; O 2.37 -0.79 1.73; O -2.65 1.61 -1.23; O 0.68 -0.68 -3.37; Mg -0.56 1.04 3.35"}}}}, "doubts": ["Some of these results are doubtful; see the notes after them."], "notes_on_the_results": {"doubts": ["At charge 0 in cell 2, the film ends 0.31 eV lower in r²SCAN once the guest is taken out again, and that gain isn't counted.", "At charge +1 in cell 2, the film ends 0.31 eV lower in r²SCAN once the guest is taken out again, and that gain isn't counted."]}, "run_times": ["the guest's starting places, by geometry alone, 2 runs: 11 s each on 4 vCPUs (AMD EPYC 9755).", "relaxations with a learned potential, and not DFT, 16 runs (111 atoms): 4 to 30 s each on one shared H100.", "relaxations at each charge, in r²SCAN at the searches' cutoff, in our DFT code, 2 runs (111 atoms): 129 to 136 s each on one H100.", "relaxations at each charge, in r²SCAN at the searches' cutoff, in our DFT code, 8 runs (111 atoms): 248 to 1,230 s each on 4 vCPUs (AMD EPYC 9755).", "single points in r²SCAN, then r²SCAN+rVV10, then PBEsol, with the search for lower states, in our DFT code, 10 runs (110 to 111 atoms): 44 to 422 s each on 8 vCPUs (AMD EPYC, AMD EPYC 9755).", "single points in HSE06, then DD-PBE0, with the search for lower states, in our DFT code, 2 runs (110 atoms): 12 s each on one H200.", "relaxations of the film with the guest taken out, in r²SCAN at the searches' cutoff, in our DFT code, 3 runs (110 atoms): 306 to 417 s each on 4 vCPUs (AMD EPYC 9755).", "single points in r²SCAN, with the search for lower states, in our DFT code, 3 runs (110 atoms): 55 to 132 s each on 8 vCPUs (AMD EPYC 9755).", "single points in HSE06, then DD-PBE0, with the search for lower states, in our DFT code, 8 runs (111 atoms): 25 to 54 s each on one H100.", "the free atom in r²SCAN, in our DFT code (1 atoms): 465 s on 8 vCPUs (AMD EPYC).", "the free atom in r²SCAN+rVV10, in our DFT code (1 atoms): 400 s on 8 vCPUs (AMD EPYC).", "the free atom in PBEsol, in our DFT code (1 atoms): 123 s on 8 vCPUs (AMD EPYC).", "the free atom in HSE06, in our DFT code (1 atoms): 120 s on 8 vCPUs (AMD EPYC).", "the free atom in DD-PBE0, in our DFT code (1 atoms): 139 s on 8 vCPUs (AMD EPYC 9755).", "the guest's own crystal, relaxed in r²SCAN, in our DFT code (1 atoms): 10 s on 8 vCPUs (AMD EPYC).", "the guest's own crystal, relaxed in r²SCAN+rVV10, in our DFT code (1 atoms): 13 s on 8 vCPUs (AMD EPYC).", "the guest's own crystal, relaxed in PBEsol, in our DFT code (1 atoms): 11 s on 8 vCPUs (AMD EPYC)."]}